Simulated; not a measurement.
{"formula": "GeTe", "space_group": "R3m", "property": "point defect", "of": {"defect": "N on Te's site"}, "method": {"name": "r²SCAN+rVV10 supercell at one k-point, searched from several starting structures in PBEsol, corrected for its size, and set against HSE06's band edges, with the energies of the states that are stable or nearly so from a larger supercell of 100 atoms", "program": "VASP 6.6.1, with our DFT code for the band edges and the permittivity, and pydefect 0.10.1 for the correction", "known_error": "Twenty-four acceptors' levels were 0.26 eV from measured ones on average, and mostly too deep; formation energies were 0.5 eV off for Schottky and Frenkel pairs, nearly all in halides, and a like calculation of neutral oxygen vacancies was 0.8 eV off; those tests had no larger supercell, with which 21 acceptors' error fell from 0.22 to 0.16 eV."}, "notes": ["Charges from +1 to −1 were calculated, in a supercell of 50 atoms whose images lie 10.8 Å apart. There, at one mean-value k-point, away from Γ, VASP relaxed 14 defect structures with PBEsol, and then, with r²SCAN+rVV10, the best at each charge that the defect held. A relaxation stops, often at its first step in the second functional, once it is predicted to gain under 4 meV more in the first or 8 meV in the second, and that gain is counted. One that runs out of steps may have up to 50 meV left. The size correction (after Kumagai and Oba) uses a static permittivity of 39 to 104 by axis.", "N₂ is taken as no richer than at 1000 K and 1 bar, and all else is at 0 K.", "Only the nearest neighbours are listed, so longer bonds may be left out.", "The remaining notes are on the crystal's structure and ground state.", "A real form can lie above another if it is made at high pressure or temperature. DFT can also misrank two forms, as r²SCAN puts rutile above anatase, and hcp Co above bcc.", "Without spin–orbit coupling, a narrow gap in r²SCAN+rVV10 of a compound of Sb, Te, Hg or Tl can be too wide as well as too narrow."], "caution": "Some of these results are doubtful; see the notes after them.", "values": {"host_band_gap_eV": 0.73, "stable_charges": [0, -1], "transition_levels": [{"charges": "0/-1", "above_valence_band_eV": 0.0, "below_conduction_band_eV": 0.72, "kind": "shallow acceptor"}], "formation_energy_with_fermi_level_at_valence_band_top_eV": {"0": 2.38, "-1": 2.38}, "formation_energy_with_fermi_level_in_mid_gap_eV": 2.02, "growth_for_these_energies": {"favours_the_defect": "most", "chemical_potentials_from_elements_at_0_K_eV": {"N": -1.03, "Te": -0.09}, "in_equilibrium_with": ["elemental Ge", "N₂ gas at 1000 K and 1 bar"]}}, "structure": {"cell": {"a": 4.172, "c": 10.81}, "sites": [["Ge", "3a", 0, 0, 0], ["Te", "3a", 0, 0, 0.4677]], "relaxed_in": "r²SCAN+rVV10", "starting_structure": "a calculated one from the Materials Project"}, "ground_state": {"method": "r²SCAN+rVV10", "program": "our DFT code", "energy_above_hull_meV_per_atom": 24, "magnetic_order": "none"}, "notes_on_the_results": {"notes": ["Aligned by the mean electrostatic potential, HSE06's valence-band top lies 0.09 eV below r²SCAN+rVV10's, and its conduction-band bottom 0.12 eV above r²SCAN+rVV10's, whose gap is 0.52 eV with the supercell's settings. These values leave out spin–orbit coupling, which narrows the ground state's gap by 0.08 eV. Unless it is said below, a deep level stays put while those edges move, so its depth changes by that edge's shift.", "With r²SCAN+rVV10, VASP also relaxed the states that are stable or nearly so in a larger supercell, of 100 atoms whose images lie 14.0 Å apart, and corrected them likewise. That changed their energies by −0.28 eV at −1. The results include those changes, while the structures and any other state's energy are the first cell's. Counting from the valence-band top, the first cell alone gave (0/−1) shallow, under 0.01 eV from the valence-band top by a hydrogen-like model. A still larger cell might move the formation energy by up to as much again, either way.", "The level (0/−1) is shallow: no deeper state of its hole was found by a search that began in PBEsol, and a hydrogen-like model with a calculated band mass of 0.18 free-electron masses binds it by under 0.01 eV.", "At a charge of −1, it has 3 Ge at 1.93 to 1.96 Å, where Te had 6 Ge at 2.81 to 3.23 Å, and lies 0.8 Å off the site.", "With the Fermi level at the valence-band top, the formation energy is 4.88 eV at a charge of +1. By these runs that charge is never stable, and in a larger cell the defect may not keep it.", "The remaining notes are on the crystal's structure and ground state.", "The crystal lies 24 meV per atom above another structure of this formula, one from Alexandria in space group R-3m, whose strongest bonds, judged by their lengths, form layers."]}, "run_times": {"this_property": ["Our DFT code, r²SCAN single point, 2 runs (2 atoms): 4 s (9×9×9 k-mesh) and 7 s (196 k-points) on 4 vCPUs (Intel Xeon).", "Our DFT code, r²SCAN single point with band energies, 4 runs (2 atoms): from 4 s (432 k-points, bands at 45 k-points) to 12 s (432 k-points, bands at 249 k-points) on 4 vCPUs, summing to 24 s.", "Our DFT code, HSE06 single point with band energies (2 atoms, 7×7×7 k-mesh, bands at 8 k-points): 24 s on 16 vCPUs (AMD EPYC).", "Our DFT code, r²SCAN DFPT Γ-point phonons, permittivity and Born charges with their ground state (2 atoms, 9×9×9 k-mesh, 18×18×18 k-mesh for the density and further k-points of its own for the field's response): 2.0 min on 4 vCPUs (AMD EPYC).", "pydefect, finite-size charge corrections, 13 runs: 2 to 3 s each on 4 vCPUs, summing to 28 s.", "Its runs, timed or not, include those on the perfect crystal, and any on an element, but not those behind its hull of competing phases."]}}